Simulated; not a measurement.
{"formula": "Sr2InTaO6", "space_group": "C2/m", "property": "vacancy", "of": {"defect": "In vacancy", "charge": 0}, "method": {"name": "r²SCAN supercell, relaxed in a fixed cell", "program": "dft", "known_error": "In 25 pure metals the vacancy's energy was 0.3 eV from the measured one on average and up to 1.1 eV off, and five vacancies other than O's in compounds with a gap were 0.2 to 1.1 eV too low; no alloy or metallic compound was checked, and of magnetic compounds only two oxides, whose O vacancies were 0.3 and 0.9 eV too high."}, "notes": ["Only the neutral defect was calculated, though in a crystal with a gap a charged one may cost less.", "The values leave out spin–orbit coupling.", "The remaining notes are on the crystal's structure and ground state.", "In a wide-gap oxide of Ti, V, Nb, Ta, Mo or W, the gap in r²SCAN is typically 0 to 15% below the measured edge of absorption, by our tests."], "structure": {"cell": {"a": 9.923, "b": 5.746, "c": 5.785, "beta": 125.39}, "sites": [["Sr", "4i", 0.2495, 0, 0.7412], ["In", "2a", 0, 0, 0], ["Ta", "2d", 0, 0.5, 0.5], ["O", "4i", 0.261, 0, 0.1848], ["O", "8j", 0.0415, 0.2585, 0.3029]], "relaxed_in": "r²SCAN", "starting_structure": "a calculated one from the Materials Project"}, "values": {"formation_energy_with_its_atom_put_in_its_element_eV": null, "element_as": null, "change_of_net_moment_muB": null}, "ground_state": {"method": "r²SCAN", "program": "dft", "energy_above_hull_meV_per_atom": 0, "magnetic_order": "none"}, "notes_on_the_results": {"notes": ["Its energy isn't settled. One Sr lies 6.7 Å away, about as far as the supercell reaches, yet its bond to one O, which is 4.2 Å from the defect, goes from 2.92 to 3.39 Å. So the distortion may be that of the defect and its copies together, and a lone one's may differ. In a supercell of 60 atoms that repeats every 10.0 Å, the calculation gave 8.17 eV for the vacancy, against tetragonal In (space group I4/mmm). The cell's net moment changed by 1.00 μB. A lone vacancy's energy in this crystal may be very different, so nothing here counts as a value. A learned potential (PET-OMat) gave DFT its first guess. Six further starting structures for DFT had a new bond between two of the vacancy's anions, or one anion moved into the empty site. Those gave no clearly lower form."]}, "run_times": {"this_property": ["The learned potential PET-OMat, relaxations of a supercell with a vacancy (59 atoms, 1 defect position): 81 s on 16 vCPUs (AMD EPYC).", "r²SCAN relaxation in a fixed cell, 17 runs (8 k-points): from 30 s (59 atoms, 8 steps) to 1.8 min (59 atoms, spin-polarised, 16 steps) on 16 vCPUs (AMD EPYC), summing to 14 min.", "r²SCAN single point, 21 runs (59 atoms, spin-polarised): from 18 s (8 k-points) to 80 s (3×3×3 k-mesh) on 16 vCPUs (AMD EPYC), summing to 12 min.", "r²SCAN single point, 2 runs (10 atoms): 9 s (48 k-points) and 17 s (162 k-points) on 4 vCPUs (AMD EPYC).", "Together these used 7.5 vCPU-hours.", "Its runs, timed or not, include those on the perfect crystal, but not any shared ones behind its element's energy."]}}